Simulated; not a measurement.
{"material": "amorphous Si₀.₈Hf₀.₂O₁.₇₁N₀.₁₉ on 4H-SiC", "family": "amorphous insulators on GaN and silicon carbide", "design": {"channel": "4H-SiC", "host": "Si", "guest": "Hf", "share": 0.2, "nitrogen": 0.1}, "what": "one periodic stack of amorphous Si₀.₈Hf₀.₂O₁.₇₁N₀.₁₉ and 4H-SiC(0001), with two interfaces", "formula": "Hf7C120H24N8O70Si148", "method": "Quenched from the melt with the learned potential PET-MAD, and partly relaxed in r²SCAN with the channel's inner planes held. The barriers use this stack's line-up, HSE06 edges for the channel, and dielectric-dependent PBE0 edges for the vibrating glass. The channel is two mirrored halves, whose backs are capped with hydrogen and face each other across a gap.", "check_against_measurements": {"summary": "Barriers for holes were compared with 18 photoemission values from three groups, mostly of simple oxides on GaN. A change of insulator within one group's values was 0.63 eV off, against 1.03 eV for predicting no change, but among the metal oxides alone it was hardly better than predicting no change. Barriers for electrons failed the same check (1.6 eV off, no better than no change), and oxynitrides, the interface's own dipole and the other properties are unchecked.", "properties": {"barrier for holes": {"bar": "missed, with an error in a change of 0.63 eV, where 0.5 was allowed and predicting no change gives 1.03", "least_change_taken_as_resolved": "0.65 eV"}}, "failed": {"barrier for electrons": "an error in a change of 1.63 eV, against a bar of 0.50 and 1.60 for predicting no change"}}, "known_limit": "Against 12 measured cases on GaN and SiC, ten of this method's conduction edges were within about 0.8 eV, as often high as low. MgO's was about 3 eV too low, and that of an oxide of Al and Ti 1.5 eV too high. So a change in the barrier for electrons between insulators was no better than predicting none.", "caveats": ["By our own rule, a cell is partly crystallised if its cations' strongest Bragg peak is over half a perfect crystal's. Glassy ones have 0.15 to 0.4 of it, and some lie between.", "The hybrid's gaps of these glasses can miss those of real films by about 2 eV either way. Silica's is 9.9 eV against a measured 8.9 (Afanas'ev and Stesmans, 2000), and MgO's barriers on GaN are 2.3 eV for holes and 0.1 for electrons, against a measured 1.2 and 2.8 (Supardan and colleagues, 2019)."], "against_photoemission": "This very pair wasn't compared. In the check's SiO₂ on 4H-SiC, the insulator's conduction edge over the channel's valence edge is 0.13 eV above one group's measured value, and the barrier for holes is 0.88 eV above one group's measured value. Nitrogen moves the valence edge, and this design may miss by another amount.", "quench_ps": 13.8, "partly_crystallised": false, "strongest_bragg_peak_of_the_cations": 0.232, "barriers_ev": {"electrons": 1.399, "holes": 3.02}, "r2scan_gap_at_one_k_point_ev": 1.436, "largest_force_left_ev_angstrom": 0.054, "structure_from_learned_potential": {"lattice_angstrom": [[9.228, 5.328, 0.0], [-9.228, 5.328, 0.0], [0.0, 0.0, 44.64]], "sites_fractional": [["Si", 0.0081, 0.505, 0.6146], ["Si", 0.1679, 0.8434, 0.6127], ["Si", 0.9872, 0.9981, 0.615], ["Si", 0.168, 0.3381, 0.613], ["Si", 0.3392, 0.6862, 0.6169], ["Si", 0.3318, 0.1707, 0.6125], ["Si", 0.4995, 0.5012, 0.6134], ["Si", 0.6571, 0.8208, 0.6128], ["Si", 0.5014, 0.0113, 0.6127], ["Si", 0.6709, 0.3447, 0.6131], ["Si", 0.8427, 0.6711, 0.6122], ["Si", 0.8351, 0.1696, 0.6137], ["C", 0.1703, 0.6755, 0.6009], ["C", 0.3338, 0.0062, 0.5985], ["C", 0.1605, 0.166, 0.6002], ["C", 0.3354, 0.5115, 0.6011], ["C", 0.5021, 0.8416, 0.5996], ["C", 0.4996, 0.3359, 0.5989], ["C", 0.6697, 0.663, 0.5991], ["C", 0.8245, 0.9968, 0.6001], ["C", 0.6705, 0.175, 0.6007], ["C", 0.8413, 0.5044, 0.5992], ["C", 0.0026, 0.8427, 0.5992], ["C", 0.0013, 0.336, 0.5999], ["Si", 0.1677, 0.668, 0.5579], ["Si", 0.3331, 0.001, 0.5568], ["Si", 0.1649, 0.1657, 0.5576], ["Si", 0.3337, 0.503, 0.5581], ["Si", 0.5, 0.8344, 0.5574], ["Si", 0.4999, 0.3338, 0.5571], ["Si", 0.667, 0.6654, 0.5571], ["Si", 0.8317, 0.9992, 0.5575], ["Si", 0.6674, 0.168, 0.5577], ["Si", 0.835, 0.5006, 0.5573], ["Si", 0.0009, 0.8358, 0.5571], ["Si", 0.0002, 0.3338, 0.5575], ["C", 0.1667, 0.5, 0.5435], ["C", 0.3333, 0.8333, 0.5435], ["C", 0.1667, 1.0, 0.5435], ["C", 0.3333, 0.3333, 0.5435], ["C", 0.5, 0.6667, 0.5435], ["C", 0.5, 0.1667, 0.5435], ["C", 0.6667, 0.5, 0.5435], ["C", 0.8333, 0.8333, 0.5435], ["C", 0.6667, 1.0, 0.5435], ["C", 0.8333, 0.3333, 0.5435], ["C", 0.0, 0.6667, 0.5435], ["C", 0.0, 0.1667, 0.5435], ["Si", 0.1667, 0.5, 0.5011], ["Si", 0.3333, 0.8333, 0.5011], ["Si", 0.1667, 1.0, 0.5011], ["Si", 0.3333, 0.3333, 0.5011], ["Si", 0.5, 0.6667, 0.5011], ["Si", 0.5, 0.1667, 0.5011], ["Si", 0.6667, 0.5, 0.5011], ["Si", 0.8333, 0.8333, 0.5011], ["Si", 0.6667, 1.0, 0.5011], ["Si", 0.8333, 0.3333, 0.5011], ["Si", 0.0, 0.6667, 0.5011], ["Si", 0.0, 0.1667, 0.5011], ["C", 0.1667, 0.6667, 0.487], ["C", 0.3333, 0.0, 0.487], ["C", 0.1667, 0.1667, 0.487], ["C", 0.3333, 0.5, 0.487], ["C", 0.5, 0.8333, 0.487], ["C", 0.5, 0.3333, 0.487], ["C", 0.6667, 0.6667, 0.487], ["C", 0.8333, 0.0, 0.487], ["C", 0.6667, 0.1667, 0.487], ["C", 0.8333, 0.5, 0.487], ["C", 0.0, 0.8333, 0.487], ["C", 0.0, 0.3333, 0.487], ["Si", 0.1667, 0.6667, 0.4447], ["Si", 0.3333, 0.0, 0.4447], ["Si", 0.1667, 0.1667, 0.4447], ["Si", 0.3333, 0.5, 0.4447], ["Si", 0.5, 0.8333, 0.4447], ["Si", 0.5, 0.3333, 0.4447], ["Si", 0.6667, 0.6667, 0.4447], ["Si", 0.8333, 0.0, 0.4447], ["Si", 0.6667, 0.1667, 0.4447], ["Si", 0.8333, 0.5, 0.4447], ["Si", 0.0, 0.8333, 0.4447], ["Si", 0.0, 0.3333, 0.4447], ["C", 1.0, 0.5, 0.4307], ["C", 0.1667, 0.8333, 0.4307], ["C", 0.0, 0.0, 0.4307], ["C", 0.1667, 0.3333, 0.4307], ["C", 0.3333, 0.6667, 0.4307], ["C", 0.3333, 0.1667, 0.4307], ["C", 0.5, 0.5, 0.4307], ["C", 0.6667, 0.8333, 0.4307], ["C", 0.5, 1.0, 0.4307], ["C", 0.6667, 0.3333, 0.4307], ["C", 0.8333, 0.6667, 0.4307], ["C", 0.8333, 0.1667, 0.4307], ["Si", 1.0, 0.5, 0.3883], ["Si", 0.1667, 0.8333, 0.3883], ["Si", 0.0, 0.0, 0.3883], ["Si", 0.1667, 0.3333, 0.3883], ["Si", 0.3333, 0.6667, 0.3883], ["Si", 0.3333, 0.1667, 0.3883], ["Si", 0.5, 0.5, 0.3883], ["Si", 0.6667, 0.8333, 0.3883], ["Si", 0.5, 1.0, 0.3883], ["Si", 0.6667, 0.3333, 0.3883], ["Si", 0.8333, 0.6667, 0.3883], ["Si", 0.8333, 0.1667, 0.3883], ["C", 0.1667, 0.6667, 0.3741], ["C", 0.3333, 0.0, 0.3741], ["C", 0.1667, 0.1667, 0.3741], ["C", 0.3333, 0.5, 0.3741], ["C", 0.5, 0.8333, 0.3741], ["C", 0.5, 0.3333, 0.3741], ["C", 0.6667, 0.6667, 0.3741], ["C", 0.8333, 0.0, 0.3741], ["C", 0.6667, 0.1667, 0.3741], ["C", 0.8333, 0.5, 0.3741], ["C", 0.0, 0.8333, 0.3741], ["C", 0.0, 0.3333, 0.3741], ["H", 0.1667, 0.6667, 0.3502], ["H", 0.3333, 0.0, 0.3502], ["H", 0.1667, 0.1667, 0.3502], ["H", 0.3333, 0.5, 0.3502], ["H", 0.5, 0.8333, 0.3502], ["H", 0.5, 0.3333, 0.3502], ["H", 0.6667, 0.6667, 0.3502], ["H", 0.8333, 0.0, 0.3502], ["H", 0.6667, 0.1667, 0.3502], ["H", 0.8333, 0.5, 0.3502], ["H", 0.0, 0.8333, 0.3502], ["H", 0.0, 0.3333, 0.3502], ["Si", 0.9954, 0.4988, 0.0006], ["Si", 0.1678, 0.8352, 0.0008], ["Si", 0.0062, 0.003, 0.001], ["Si", 0.1648, 0.3338, 0.9999], ["Si", 0.3279, 0.6634, 0.999], ["Si", 0.3317, 0.1631, 0.9997], ["Si", 0.4968, 0.4944, 0.9993], ["Si", 0.6606, 0.8282, 0.0003], ["Si", 0.5044, 0.0021, 0.9993], ["Si", 0.665, 0.3338, 0.999], ["Si", 0.834, 0.683, 0.9952], ["Si", 0.8344, 0.1569, 0.997], ["C", 0.1645, 0.666, 0.0142], ["C", 0.3363, 0.0005, 0.0142], ["C", 0.1698, 0.1704, 0.0141], ["C", 0.3329, 0.5, 0.0136], ["C", 0.495, 0.8312, 0.0132], ["C", 0.4977, 0.3297, 0.0143], ["C", 0.6622, 0.6627, 0.0132], ["C", 0.8327, 0.9946, 0.0143], ["C", 0.6714, 0.1683, 0.0125], ["C", 0.8307, 0.5059, 0.0112], ["C", 0.0022, 0.8353, 0.0143], ["C", 0.996, 0.3295, 0.0136], ["Si", 0.1665, 0.6667, 0.0563], ["Si", 0.3343, 0.0005, 0.0564], ["Si", 0.1675, 0.1677, 0.0564], ["Si", 0.3336, 0.5003, 0.0561], ["Si", 0.4986, 0.8327, 0.056], ["Si", 0.4995, 0.3325, 0.0563], ["Si", 0.6663, 0.6657, 0.0557], ["Si", 0.8333, 0.9992, 0.0562], ["Si", 0.6682, 0.1673, 0.0555], ["Si", 0.8326, 0.5018, 0.0551], ["Si", 0.9995, 0.8329, 0.0562], ["Si", 0.9986, 0.3318, 0.0559], ["C", 0.1667, 0.5, 0.0704], ["C", 0.3333, 0.8333, 0.0704], ["C", 0.1667, 1.0, 0.0704], ["C", 0.3333, 0.3333, 0.0704], ["C", 0.5, 0.6667, 0.0704], ["C", 0.5, 0.1667, 0.0704], ["C", 0.6667, 0.5, 0.0704], ["C", 0.8333, 0.8333, 0.0704], ["C", 0.6667, 1.0, 0.0704], ["C", 0.8333, 0.3333, 0.0704], ["C", 0.0, 0.6667, 0.0704], ["C", 0.0, 0.1667, 0.0704], ["Si", 0.1667, 0.5, 0.1128], ["Si", 0.3333, 0.8333, 0.1128], ["Si", 0.1667, 1.0, 0.1128], ["Si", 0.3333, 0.3333, 0.1128], ["Si", 0.5, 0.6667, 0.1128], ["Si", 0.5, 0.1667, 0.1128], ["Si", 0.6667, 0.5, 0.1128], ["Si", 0.8333, 0.8333, 0.1128], ["Si", 0.6667, 1.0, 0.1128], ["Si", 0.8333, 0.3333, 0.1128], ["Si", 0.0, 0.6667, 0.1128], ["Si", 0.0, 0.1667, 0.1128], ["C", 0.1667, 0.6667, 0.1269], ["C", 0.3333, 0.0, 0.1269], ["C", 0.1667, 0.1667, 0.1269], ["C", 0.3333, 0.5, 0.1269], ["C", 0.5, 0.8333, 0.1269], ["C", 0.5, 0.3333, 0.1269], ["C", 0.6667, 0.6667, 0.1269], ["C", 0.8333, 0.0, 0.1269], ["C", 0.6667, 0.1667, 0.1269], ["C", 0.8333, 0.5, 0.1269], ["C", 0.0, 0.8333, 0.1269], ["C", 0.0, 0.3333, 0.1269], ["Si", 0.1667, 0.6667, 0.1692], ["Si", 0.3333, 0.0, 0.1692], ["Si", 0.1667, 0.1667, 0.1692], ["Si", 0.3333, 0.5, 0.1692], ["Si", 0.5, 0.8333, 0.1692], ["Si", 0.5, 0.3333, 0.1692], ["Si", 0.6667, 0.6667, 0.1692], ["Si", 0.8333, 0.0, 0.1692], ["Si", 0.6667, 0.1667, 0.1692], ["Si", 0.8333, 0.5, 0.1692], ["Si", 0.0, 0.8333, 0.1692], ["Si", 0.0, 0.3333, 0.1692], ["C", 1.0, 0.5, 0.1832], ["C", 0.1667, 0.8333, 0.1832], ["C", 0.0, 0.0, 0.1832], ["C", 0.1667, 0.3333, 0.1832], ["C", 0.3333, 0.6667, 0.1832], ["C", 0.3333, 0.1667, 0.1832], ["C", 0.5, 0.5, 0.1832], ["C", 0.6667, 0.8333, 0.1832], ["C", 0.5, 1.0, 0.1832], ["C", 0.6667, 0.3333, 0.1832], ["C", 0.8333, 0.6667, 0.1832], ["C", 0.8333, 0.1667, 0.1832], ["Si", 1.0, 0.5, 0.2256], ["Si", 0.1667, 0.8333, 0.2256], ["Si", 0.0, 0.0, 0.2256], ["Si", 0.1667, 0.3333, 0.2256], ["Si", 0.3333, 0.6667, 0.2256], ["Si", 0.3333, 0.1667, 0.2256], ["Si", 0.5, 0.5, 0.2256], ["Si", 0.6667, 0.8333, 0.2256], ["Si", 0.5, 1.0, 0.2256], ["Si", 0.6667, 0.3333, 0.2256], ["Si", 0.8333, 0.6667, 0.2256], ["Si", 0.8333, 0.1667, 0.2256], ["C", 0.1667, 0.6667, 0.2397], ["C", 0.3333, 0.0, 0.2397], ["C", 0.1667, 0.1667, 0.2397], ["C", 0.3333, 0.5, 0.2397], ["C", 0.5, 0.8333, 0.2397], ["C", 0.5, 0.3333, 0.2397], ["C", 0.6667, 0.6667, 0.2397], ["C", 0.8333, 0.0, 0.2397], ["C", 0.6667, 0.1667, 0.2397], ["C", 0.8333, 0.5, 0.2397], ["C", 0.0, 0.8333, 0.2397], ["C", 0.0, 0.3333, 0.2397], ["H", 0.1667, 0.6667, 0.2637], ["H", 0.3333, 0.0, 0.2637], ["H", 0.1667, 0.1667, 0.2637], ["H", 0.3333, 0.5, 0.2637], ["H", 0.5, 0.8333, 0.2637], ["H", 0.5, 0.3333, 0.2637], ["H", 0.6667, 0.6667, 0.2637], ["H", 0.8333, 0.0, 0.2637], ["H", 0.6667, 0.1667, 0.2637], ["H", 0.8333, 0.5, 0.2637], ["H", 0.0, 0.8333, 0.2637], ["H", 0.0, 0.3333, 0.2637], ["Si", 0.4893, 0.3204, 0.949], ["O", 0.4935, 0.2109, 0.8594], ["O", 0.3277, 0.1884, 0.6493], ["O", 0.9126, 0.0631, 0.7041], ["Si", 0.1288, 0.8698, 0.884], ["O", 0.4724, 0.4724, 0.6498], ["O", 0.252, 0.9133, 0.7582], ["O", 0.0585, 0.5367, 0.7778], ["Si", 0.5215, 0.0089, 0.9271], ["Si", 0.3388, 0.8904, 0.6662], ["Si", 0.5901, 0.2717, 0.8906], ["O", 0.281, 0.2325, 0.829], ["O", 0.673, 0.4586, 0.749], ["Hf", 0.9689, 0.0061, 0.741], ["Si", 0.3814, 0.6636, 0.7931], ["O", 0.8366, 0.1223, 0.9611], ["N", 0.3841, 0.1859, 0.7389], ["O", 0.3614, 0.9809, 0.9187], ["Si", 0.5274, 0.7842, 0.6745], ["O", 0.076, 0.2783, 0.8029], ["O", 0.3192, 0.3339, 0.698], ["O", 0.521, 0.0097, 0.9628], ["O", 0.9763, 0.5652, 0.8301], ["O", 0.2133, 0.0048, 0.8612], ["Si", 0.6776, 0.9149, 0.7886], ["O", 0.623, 0.1554, 0.9071], ["O", 0.3393, 0.5485, 0.8853], ["O", 0.1248, 0.4732, 0.8555], ["O", 0.6827, 0.5921, 0.8308], ["O", 0.2035, 0.7689, 0.8783], ["O", 0.4831, 0.4601, 0.9625], ["O", 0.8926, 0.2541, 0.7558], ["Si", 0.1696, 0.4223, 0.8871], ["O", 0.8534, 0.1675, 0.6503], ["O", 0.297, 0.6373, 0.9621], ["O", 0.7056, 0.8436, 0.8179], ["O", 0.4783, 0.0232, 0.6488], ["N", 0.1474, 0.0173, 0.713], ["O", 0.086, 0.7984, 0.8011], ["Si", 0.7516, 0.216, 0.776], ["O", 0.3512, 0.9372, 0.7012], ["Si", 0.2517, 0.2049, 0.7222], ["Si", 0.2918, 0.0039, 0.727], ["Si", 0.6165, 0.6959, 0.8369], ["N", 0.3236, 0.5523, 0.7623], ["O", 0.1108, 0.4688, 0.9157], ["O", 0.8651, 0.2002, 0.8564], ["Si", 0.9436, 0.1172, 0.872], ["O", 0.5236, 0.878, 0.8597], ["O", 0.0094, 0.4975, 0.964], ["O", 0.8875, 0.7793, 0.7324], ["Si", 0.5697, 0.2911, 0.7373], ["O", 0.6098, 0.6513, 0.7422], ["N", 0.3372, 0.1582, 0.9599], ["Si", 0.1162, 0.1592, 0.8161], ["O", 0.6653, 0.9475, 0.68], ["O", 0.6962, 0.0699, 0.7959], ["O", 0.9357, 0.9736, 0.6524], ["Si", 0.0935, 0.6524, 0.8036], ["O", 0.6328, 0.7287, 0.8726], ["Hf", 0.1024, 0.4046, 0.7508], ["Si", 0.642, 0.8822, 0.8849], ["O", 0.0409, 0.5065, 0.6503], ["O", 0.5846, 0.2952, 0.7011], ["N", 0.5129, 0.8041, 0.7726], ["O", 0.4457, 0.6277, 0.8242], ["O", 0.5033, 0.3239, 0.9126], ["O", 0.6221, 0.1915, 0.7538], ["Si", 0.7203, 0.4217, 0.6833], ["O", 0.1845, 0.3324, 0.6494], ["O", 0.1149, 0.4642, 0.7088], ["O", 0.0662, 0.6765, 0.6954], ["O", 0.025, 0.0202, 0.9647], ["N", 0.3658, 0.7465, 0.6559], ["O", 0.5549, 0.884, 0.9149], ["Si", 0.2083, 0.9583, 0.7897], ["O", 0.8385, 0.7354, 0.961], ["O", 0.8017, 0.9418, 0.7653], ["O", 0.1867, 0.8654, 0.6502], ["O", 0.1184, 0.9424, 0.9154], ["Hf", 0.8305, 0.5852, 0.8556], ["O", 0.7929, 0.3339, 0.8022], ["Si", 0.8389, 0.0381, 0.6721], ["O", 0.6378, 0.3292, 0.9623], ["Hf", 0.9608, 0.7759, 0.6867], ["O", 0.2645, 0.6973, 0.813], ["N", 0.7551, 0.5888, 0.6949], ["O", 0.9988, 0.0654, 0.8416], ["Hf", 0.8397, 0.9421, 0.9436], ["O", 0.6801, 0.3745, 0.6486], ["Si", 0.7302, 0.6147, 0.7312], ["Si", 0.2447, 0.9911, 0.9415], ["O", 0.6545, 0.8296, 0.9641], ["O", 0.1142, 0.047, 0.7878], ["Si", 0.4769, 0.6806, 0.7432], ["O", 0.8561, 0.401, 0.6924], ["O", 0.347, 0.045, 0.8112], ["O", 0.1386, 0.2297, 0.7425], ["O", 0.8849, 0.6904, 0.647], ["Hf", 0.3267, 0.7002, 0.8616], ["Si", 0.3423, 0.1283, 0.8422], ["Si", 0.1481, 0.4912, 0.9508], ["O", 0.4667, 0.7136, 0.7075], ["Hf", 0.9552, 0.3483, 0.8269], ["O", 0.0985, 0.2467, 0.8863], ["Si", 0.3275, 0.3319, 0.6625], ["Si", 0.0259, 0.5114, 0.6868], ["N", 0.8224, 0.9863, 0.8947], ["O", 0.961, 0.7691, 0.8734], ["O", 0.741, 0.4111, 0.8796], ["O", 0.6136, 0.7524, 0.6473], ["O", 0.1822, 0.8553, 0.9643], ["O", 0.1607, 0.3535, 0.9632]]}, "structure_after_r2scan": {"lattice_angstrom": [[9.228, 5.328, 0.0], [-9.228, 5.328, 0.0], [0.0, 0.0, 44.64]], "sites_fractional": [["Si", 0.0066, 0.5024, 0.6146], ["Si", 0.167, 0.8402, 0.6131], ["Si", 0.9873, 0.9963, 0.6152], ["Si", 0.1673, 0.3355, 0.6136], ["Si", 0.3386, 0.6822, 0.617], ["Si", 0.3313, 0.1682, 0.6129], ["Si", 0.4989, 0.4988, 0.6138], ["Si", 0.6572, 0.8196, 0.613], ["Si", 0.5008, 0.0087, 0.613], ["Si", 0.6703, 0.3415, 0.6132], ["Si", 0.8416, 0.6688, 0.6126], ["Si", 0.8339, 0.1668, 0.6142], ["C", 0.1693, 0.6728, 0.6011], ["C", 0.3329, 0.0038, 0.5989], ["C", 0.1605, 0.1643, 0.6004], ["C", 0.3346, 0.5086, 0.6014], ["C", 0.5016, 0.8393, 0.5999], ["C", 0.4995, 0.3339, 0.5992], ["C", 0.669, 0.6613, 0.5994], ["C", 0.8247, 0.9955, 0.6003], ["C", 0.6698, 0.1724, 0.6008], ["C", 0.8399, 0.5022, 0.5994], ["C", 0.0021, 0.8405, 0.5995], ["C", 0.0006, 0.3335, 0.6003], ["Si", 0.1676, 0.6677, 0.558], ["Si", 0.3329, 0.0007, 0.557], ["Si", 0.1646, 0.1652, 0.5577], ["Si", 0.3335, 0.5026, 0.5582], ["Si", 0.5, 0.8341, 0.5575], ["Si", 0.5, 0.3335, 0.5573], ["Si", 0.667, 0.665, 0.5572], ["Si", 0.8316, 0.9989, 0.5576], ["Si", 0.6673, 0.1675, 0.5577], ["Si", 0.8348, 0.5003, 0.5574], ["Si", 0.001, 0.8355, 0.5573], ["Si", 1.0, 0.3332, 0.5577], ["C", 0.1667, 0.5, 0.5435], ["C", 0.3333, 0.8333, 0.5435], ["C", 0.1667, 1.0, 0.5435], ["C", 0.3333, 0.3333, 0.5435], ["C", 0.5, 0.6667, 0.5435], ["C", 0.5, 0.1667, 0.5435], ["C", 0.6667, 0.5, 0.5435], ["C", 0.8333, 0.8333, 0.5435], ["C", 0.6667, 1.0, 0.5435], ["C", 0.8333, 0.3333, 0.5435], ["C", 0.0, 0.6667, 0.5435], ["C", 0.0, 0.1667, 0.5435], ["Si", 0.1667, 0.5, 0.5011], ["Si", 0.3333, 0.8333, 0.5011], ["Si", 0.1667, 1.0, 0.5011], ["Si", 0.3333, 0.3333, 0.5011], ["Si", 0.5, 0.6667, 0.5011], ["Si", 0.5, 0.1667, 0.5011], ["Si", 0.6667, 0.5, 0.5011], ["Si", 0.8333, 0.8333, 0.5011], ["Si", 0.6667, 1.0, 0.5011], ["Si", 0.8333, 0.3333, 0.5011], ["Si", 0.0, 0.6667, 0.5011], ["Si", 0.0, 0.1667, 0.5011], ["C", 0.1667, 0.6667, 0.487], ["C", 0.3333, 0.0, 0.487], ["C", 0.1667, 0.1667, 0.487], ["C", 0.3333, 0.5, 0.487], ["C", 0.5, 0.8333, 0.487], ["C", 0.5, 0.3333, 0.487], ["C", 0.6667, 0.6667, 0.487], ["C", 0.8333, 0.0, 0.487], ["C", 0.6667, 0.1667, 0.487], ["C", 0.8333, 0.5, 0.487], ["C", 0.0, 0.8333, 0.487], ["C", 0.0, 0.3333, 0.487], ["Si", 0.1667, 0.6667, 0.4447], ["Si", 0.3333, 0.0, 0.4447], ["Si", 0.1667, 0.1667, 0.4447], ["Si", 0.3333, 0.5, 0.4447], ["Si", 0.5, 0.8333, 0.4447], ["Si", 0.5, 0.3333, 0.4447], ["Si", 0.6667, 0.6667, 0.4447], ["Si", 0.8333, 0.0, 0.4447], ["Si", 0.6667, 0.1667, 0.4447], ["Si", 0.8333, 0.5, 0.4447], ["Si", 0.0, 0.8333, 0.4447], ["Si", 0.0, 0.3333, 0.4447], ["C", 1.0, 0.5, 0.4307], ["C", 0.1667, 0.8333, 0.4307], ["C", 0.0, 0.0, 0.4307], ["C", 0.1667, 0.3333, 0.4307], ["C", 0.3333, 0.6667, 0.4307], ["C", 0.3333, 0.1667, 0.4307], ["C", 0.5, 0.5, 0.4307], ["C", 0.6667, 0.8333, 0.4307], ["C", 0.5, 1.0, 0.4307], ["C", 0.6667, 0.3333, 0.4307], ["C", 0.8333, 0.6667, 0.4307], ["C", 0.8333, 0.1667, 0.4307], ["Si", 1.0, 0.5, 0.3883], ["Si", 0.1667, 0.8333, 0.3883], ["Si", 0.0, 0.0, 0.3883], ["Si", 0.1667, 0.3333, 0.3883], ["Si", 0.3333, 0.6667, 0.3883], ["Si", 0.3333, 0.1667, 0.3883], ["Si", 0.5, 0.5, 0.3883], ["Si", 0.6667, 0.8333, 0.3883], ["Si", 0.5, 1.0, 0.3883], ["Si", 0.6667, 0.3333, 0.3883], ["Si", 0.8333, 0.6667, 0.3883], ["Si", 0.8333, 0.1667, 0.3883], ["C", 0.1667, 0.6667, 0.3741], ["C", 0.3333, 0.0, 0.3741], ["C", 0.1667, 0.1667, 0.3741], ["C", 0.3333, 0.5, 0.3741], ["C", 0.5, 0.8333, 0.3741], ["C", 0.5, 0.3333, 0.3741], ["C", 0.6667, 0.6667, 0.3741], ["C", 0.8333, 0.0, 0.3741], ["C", 0.6667, 0.1667, 0.3741], ["C", 0.8333, 0.5, 0.3741], ["C", 0.0, 0.8333, 0.3741], ["C", 0.0, 0.3333, 0.3741], ["H", 0.1667, 0.6667, 0.3502], ["H", 0.3333, 0.0, 0.3502], ["H", 0.1667, 0.1667, 0.3502], ["H", 0.3333, 0.5, 0.3502], ["H", 0.5, 0.8333, 0.3502], ["H", 0.5, 0.3333, 0.3502], ["H", 0.6667, 0.6667, 0.3502], ["H", 0.8333, 0.0, 0.3502], ["H", 0.6667, 0.1667, 0.3502], ["H", 0.8333, 0.5, 0.3502], ["H", 0.0, 0.8333, 0.3502], ["H", 0.0, 0.3333, 0.3502], ["Si", 0.9953, 0.4967, 0.001], ["Si", 0.1677, 0.8332, 0.0014], ["Si", 0.0052, 0.0008, 0.0016], ["Si", 0.1644, 0.332, 0.0007], ["Si", 0.3272, 0.6609, 0.9995], ["Si", 0.3307, 0.1606, 0.0002], ["Si", 0.4966, 0.492, 0.9996], ["Si", 0.6597, 0.8258, 0.0012], ["Si", 0.5036, 0.9995, 0.0], ["Si", 0.6645, 0.3312, 0.9997], ["Si", 0.8336, 0.6801, 0.9962], ["Si", 0.8335, 0.1543, 0.9975], ["C", 0.1639, 0.6643, 0.0144], ["C", 0.336, 0.9986, 0.0145], ["C", 0.1691, 0.1685, 0.0144], ["C", 0.3333, 0.4982, 0.0138], ["C", 0.4942, 0.8291, 0.0136], ["C", 0.4974, 0.3277, 0.0146], ["C", 0.6616, 0.6603, 0.0136], ["C", 0.832, 0.9925, 0.0148], ["C", 0.6706, 0.1661, 0.0128], ["C", 0.8305, 0.5035, 0.0114], ["C", 0.0021, 0.8332, 0.0146], ["C", 0.9953, 0.3277, 0.0139], ["Si", 0.1664, 0.6665, 0.0564], ["Si", 0.3342, 0.0002, 0.0565], ["Si", 0.1674, 0.1674, 0.0566], ["Si", 0.3338, 0.5, 0.0562], ["Si", 0.4982, 0.8321, 0.0562], ["Si", 0.4992, 0.332, 0.0564], ["Si", 0.666, 0.665, 0.0559], ["Si", 0.8332, 0.9988, 0.0564], ["Si", 0.6681, 0.1669, 0.0557], ["Si", 0.8326, 0.5014, 0.0552], ["Si", 0.9995, 0.8325, 0.0564], ["Si", 0.9983, 0.3313, 0.0561], ["C", 0.1667, 0.5, 0.0704], ["C", 0.3333, 0.8333, 0.0704], ["C", 0.1667, 1.0, 0.0704], ["C", 0.3333, 0.3333, 0.0704], ["C", 0.5, 0.6667, 0.0704], ["C", 0.5, 0.1667, 0.0704], ["C", 0.6667, 0.5, 0.0704], ["C", 0.8333, 0.8333, 0.0704], ["C", 0.6667, 1.0, 0.0704], ["C", 0.8333, 0.3333, 0.0704], ["C", 0.0, 0.6667, 0.0704], ["C", 0.0, 0.1667, 0.0704], ["Si", 0.1667, 0.5, 0.1128], ["Si", 0.3333, 0.8333, 0.1128], ["Si", 0.1667, 1.0, 0.1128], ["Si", 0.3333, 0.3333, 0.1128], ["Si", 0.5, 0.6667, 0.1128], ["Si", 0.5, 0.1667, 0.1128], ["Si", 0.6667, 0.5, 0.1128], ["Si", 0.8333, 0.8333, 0.1128], ["Si", 0.6667, 1.0, 0.1128], ["Si", 0.8333, 0.3333, 0.1128], ["Si", 0.0, 0.6667, 0.1128], ["Si", 0.0, 0.1667, 0.1128], ["C", 0.1667, 0.6667, 0.1269], ["C", 0.3333, 0.0, 0.1269], ["C", 0.1667, 0.1667, 0.1269], ["C", 0.3333, 0.5, 0.1269], ["C", 0.5, 0.8333, 0.1269], ["C", 0.5, 0.3333, 0.1269], ["C", 0.6667, 0.6667, 0.1269], ["C", 0.8333, 0.0, 0.1269], ["C", 0.6667, 0.1667, 0.1269], ["C", 0.8333, 0.5, 0.1269], ["C", 0.0, 0.8333, 0.1269], ["C", 0.0, 0.3333, 0.1269], ["Si", 0.1667, 0.6667, 0.1692], ["Si", 0.3333, 0.0, 0.1692], ["Si", 0.1667, 0.1667, 0.1692], ["Si", 0.3333, 0.5, 0.1692], ["Si", 0.5, 0.8333, 0.1692], ["Si", 0.5, 0.3333, 0.1692], ["Si", 0.6667, 0.6667, 0.1692], ["Si", 0.8333, 0.0, 0.1692], ["Si", 0.6667, 0.1667, 0.1692], ["Si", 0.8333, 0.5, 0.1692], ["Si", 0.0, 0.8333, 0.1692], ["Si", 0.0, 0.3333, 0.1692], ["C", 1.0, 0.5, 0.1832], ["C", 0.1667, 0.8333, 0.1832], ["C", 0.0, 0.0, 0.1832], ["C", 0.1667, 0.3333, 0.1832], ["C", 0.3333, 0.6667, 0.1832], ["C", 0.3333, 0.1667, 0.1832], ["C", 0.5, 0.5, 0.1832], ["C", 0.6667, 0.8333, 0.1832], ["C", 0.5, 1.0, 0.1832], ["C", 0.6667, 0.3333, 0.1832], ["C", 0.8333, 0.6667, 0.1832], ["C", 0.8333, 0.1667, 0.1832], ["Si", 1.0, 0.5, 0.2256], ["Si", 0.1667, 0.8333, 0.2256], ["Si", 0.0, 0.0, 0.2256], ["Si", 0.1667, 0.3333, 0.2256], ["Si", 0.3333, 0.6667, 0.2256], ["Si", 0.3333, 0.1667, 0.2256], ["Si", 0.5, 0.5, 0.2256], ["Si", 0.6667, 0.8333, 0.2256], ["Si", 0.5, 1.0, 0.2256], ["Si", 0.6667, 0.3333, 0.2256], ["Si", 0.8333, 0.6667, 0.2256], ["Si", 0.8333, 0.1667, 0.2256], ["C", 0.1667, 0.6667, 0.2397], ["C", 0.3333, 0.0, 0.2397], ["C", 0.1667, 0.1667, 0.2397], ["C", 0.3333, 0.5, 0.2397], ["C", 0.5, 0.8333, 0.2397], ["C", 0.5, 0.3333, 0.2397], ["C", 0.6667, 0.6667, 0.2397], ["C", 0.8333, 0.0, 0.2397], ["C", 0.6667, 0.1667, 0.2397], ["C", 0.8333, 0.5, 0.2397], ["C", 0.0, 0.8333, 0.2397], ["C", 0.0, 0.3333, 0.2397], ["H", 0.1667, 0.6667, 0.2637], ["H", 0.3333, 0.0, 0.2637], ["H", 0.1667, 0.1667, 0.2637], ["H", 0.3333, 0.5, 0.2637], ["H", 0.5, 0.8333, 0.2637], ["H", 0.5, 0.3333, 0.2637], ["H", 0.6667, 0.6667, 0.2637], ["H", 0.8333, 0.0, 0.2637], ["H", 0.6667, 0.1667, 0.2637], ["H", 0.8333, 0.5, 0.2637], ["H", 0.0, 0.8333, 0.2637], ["H", 0.0, 0.3333, 0.2637], ["Si", 0.4906, 0.3162, 0.9491], ["O", 0.4924, 0.1918, 0.8609], ["O", 0.3265, 0.1841, 0.6497], ["O", 0.915, 0.0606, 0.7046], ["Si", 0.1294, 0.8532, 0.885], ["O", 0.4716, 0.4697, 0.6505], ["O", 0.2559, 0.9029, 0.7583], ["O", 0.0587, 0.5288, 0.7753], ["Si", 0.523, 0.001, 0.9279], ["Si", 0.3391, 0.8841, 0.6663], ["Si", 0.5925, 0.2608, 0.8912], ["O", 0.2817, 0.2164, 0.8311], ["O", 0.6778, 0.449, 0.7494], ["Hf", 0.9689, 0.9991, 0.7411], ["Si", 0.3808, 0.6464, 0.7934], ["O", 0.8348, 0.115, 0.9619], ["N", 0.3866, 0.1763, 0.7396], ["O", 0.3642, 0.9756, 0.9191], ["Si", 0.5276, 0.7788, 0.675], ["O", 0.0817, 0.2662, 0.8045], ["O", 0.3211, 0.3256, 0.6985], ["O", 0.5204, 0.0045, 0.9635], ["O", 0.9789, 0.5509, 0.8292], ["O", 0.2134, 0.9818, 0.8608], ["Si", 0.6787, 0.9003, 0.7893], ["O", 0.6282, 0.1483, 0.9084], ["O", 0.3353, 0.5306, 0.8858], ["O", 0.1186, 0.456, 0.8567], ["O", 0.6824, 0.5796, 0.8318], ["O", 0.2031, 0.7503, 0.8808], ["O", 0.4838, 0.4555, 0.9628], ["O", 0.8976, 0.2378, 0.7572], ["Si", 0.1648, 0.406, 0.8881], ["O", 0.8474, 0.1602, 0.6511], ["O", 0.2952, 0.6332, 0.9626], ["O", 0.7021, 0.8318, 0.8196], ["O", 0.4785, 0.0174, 0.6493], ["N", 0.1485, 0.0073, 0.714], ["O", 0.0907, 0.7869, 0.8015], ["Si", 0.7534, 0.2024, 0.7763], ["O", 0.3524, 0.927, 0.7016], ["Si", 0.2544, 0.1952, 0.7225], ["Si", 0.2938, 0.994, 0.7274], ["Si", 0.6145, 0.6818, 0.8379], ["N", 0.3224, 0.5376, 0.7624], ["O", 0.1091, 0.4585, 0.9162], ["O", 0.8639, 0.1844, 0.856], ["Si", 0.9411, 0.101, 0.8722], ["O", 0.5171, 0.8635, 0.8608], ["O", 0.0095, 0.4941, 0.9644], ["O", 0.887, 0.7703, 0.7326], ["Si", 0.5728, 0.2813, 0.7376], ["O", 0.6073, 0.6349, 0.7426], ["N", 0.338, 0.1546, 0.9601], ["Si", 0.1189, 0.1447, 0.8173], ["O", 0.6668, 0.9393, 0.6826], ["O", 0.6952, 0.055, 0.7958], ["O", 0.9363, 0.9709, 0.6528], ["Si", 0.0929, 0.6379, 0.8023], ["O", 0.6249, 0.7132, 0.8736], ["Hf", 0.1035, 0.3947, 0.7496], ["Si", 0.638, 0.8694, 0.8854], ["O", 0.0385, 0.5027, 0.6504], ["O", 0.5861, 0.2857, 0.7015], ["N", 0.5144, 0.7869, 0.7735], ["O", 0.444, 0.6112, 0.8247], ["O", 0.5086, 0.3178, 0.9128], ["O", 0.6265, 0.1823, 0.7538], ["Si", 0.7204, 0.4119, 0.6834], ["O", 0.1842, 0.3294, 0.6503], ["O", 0.1153, 0.455, 0.7079], ["O", 0.0642, 0.6675, 0.6964], ["O", 0.0231, 0.016, 0.9653], ["N", 0.3656, 0.7404, 0.6567], ["O", 0.5543, 0.8745, 0.9158], ["Si", 0.2117, 0.9471, 0.7899], ["O", 0.8379, 0.7326, 0.9619], ["O", 0.807, 0.9258, 0.7672], ["O", 0.1862, 0.8595, 0.6509], ["O", 0.12, 0.9329, 0.9155], ["Hf", 0.8333, 0.5708, 0.855], ["O", 0.7948, 0.3202, 0.8025], ["Si", 0.8386, 0.0331, 0.6726], ["O", 0.6378, 0.3257, 0.9631], ["Hf", 0.9605, 0.7674, 0.6868], ["O", 0.261, 0.6765, 0.813], ["N", 0.7561, 0.5787, 0.6953], ["O", 0.0002, 0.0495, 0.8425], ["Hf", 0.8374, 0.9313, 0.9444], ["O", 0.6805, 0.3661, 0.6489], ["Si", 0.7313, 0.6044, 0.7313], ["Si", 0.2473, 0.9872, 0.9417], ["O", 0.6535, 0.8257, 0.9651], ["O", 0.1172, 0.0349, 0.7888], ["Si", 0.4761, 0.6672, 0.7433], ["O", 0.8564, 0.3923, 0.6933], ["O", 0.3507, 0.0327, 0.8114], ["O", 0.1426, 0.2202, 0.7432], ["O", 0.8838, 0.6856, 0.6475], ["Hf", 0.3235, 0.6826, 0.8622], ["Si", 0.3433, 0.1109, 0.843], ["Si", 0.1474, 0.4867, 0.9512], ["O", 0.4684, 0.7047, 0.7078], ["Hf", 0.9574, 0.3325, 0.827], ["O", 0.0929, 0.2307, 0.8877], ["Si", 0.3271, 0.3277, 0.6628], ["Si", 0.0251, 0.504, 0.6867], ["N", 0.8185, 0.9718, 0.8948], ["O", 0.9608, 0.7489, 0.8747], ["O", 0.7429, 0.398, 0.8789], ["O", 0.616, 0.7523, 0.6477], ["O", 0.1838, 0.8533, 0.9649], ["O", 0.1599, 0.35, 0.964]]}, "definitions": "The barrier for holes is the channel's valence edge less the insulator's, and that for electrons is the insulator's conduction edge less the channel's. By our own rule, the glass's valence edge passes over one filled level for every 20 anions, which in oxides usually puts it 0.2 to 0.7 eV under the highest, and with nitrogen can put it further. Its conduction edge passes over up to as many empty levels that are spread over fewer than ten atoms.", "run_times": ["r²SCAN and HSE06 on the channel's crystal (8 atoms): 8 s on 16 vCPUs (Intel Xeon).", "melt, quench and vibrations of the glass with PET-MAD, 6 runs (116 atoms): 3,209 to 3,481 s each on 4 vCPUs (AMD EPYC).", "r²SCAN relaxation of the glass in the DFT code, 6 runs (116 atoms): 228 to 942 s each on 16 vCPUs (AMD EPYC, Intel Xeon).", "levels of the glass in the DFT code, once with HSE06 and twice with dielectric-dependent PBE0, 6 runs (116 atoms): 462 to 1,252 s each on 16 vCPUs (AMD EPYC, Intel Xeon).", "melt and quench of the insulator on the channel with PET-MAD, 10 runs (281 atoms): 629 to 1,725 s each on 16 vCPUs (AMD EPYC, Intel Xeon).", "r²SCAN relaxation of the stack in the DFT code, 10 runs (377 atoms): 152 to 531 s each on 16 vCPUs (AMD EPYC, Intel Xeon)."]}